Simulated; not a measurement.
{"formula": "TlIn5Br6", "space_group": "C2/m", "property": "relaxed structure and formation energy", "method": {"name": "r²SCAN+rVV10", "program": "our DFT code"}, "notes": ["A learned potential took the relaxation's first steps, and DFT finished it. No distortion of lower symmetry was looked for, except any that an order of spins or orbitals brings, so the crystal may be unstable against one.", "The values with spin–orbit coupling rest on a further run, with no atom moved. All the others leave it out. In our tests on six compounds, our DFT code and VASP differed by 0.01 eV per atom on average in the coupling's effect on the formation energy.", "The hull is built from a list of measured and predicted phases of these elements, in the same method. Most of those were relaxed by a learned potential and then loosely by DFT, which in a few left the potential's cell as it was.", "Without spin–orbit coupling, which lowers free atoms of Tl, Pb, Bi and Po, the cohesive energy is too high.", "A label such as In1 counts that element's sites, in the structure's order.", "The formation energy is relative to hcp Tl, fcc In and solid Br₂.", "Our list of phases has no other structure of this formula, so none was compared.", "Without spin–orbit coupling, the gap in r²SCAN+rVV10 of a halide of Tl or Pb is typically about 10% too narrow."], "values": {"formation_energy_eV_per_atom": -0.707, "energy_above_hull_meV_per_atom": 69, "cohesive_energy_eV_per_atom": 2.75, "band_gap_eV": 1.32, "gap_is_direct": true, "least_direct_gap_eV": 1.32, "density_g_per_cm3": 4.93, "volume_Å3_per_atom": 35.29, "magnetic_order": "none", "formation_energy_with_spin_orbit_eV_per_atom": -0.686, "band_gap_with_spin_orbit_eV": 1.26, "least_direct_gap_with_spin_orbit_eV": 1.26, "dimensions_of_bonding": 3, "is_polar": false, "nearest_neighbours_Å": {"In–Br": 3.27, "Tl–Br": 3.29}, "neighbours": {"Tl": "6 Br (2 at 3.29 and 4 at 3.30 Å) [TlBr₆ octahedron]", "In1": "6 Br (2 at 3.27 and 4 at 3.28 Å) [InBr₆ octahedron]", "In2": "6 Br (2 at 3.27 and 4 at 3.28 Å) [InBr₆ octahedron]", "In3": "6 Br (2 at 3.27 and 4 at 3.28 Å) [InBr₆ octahedron]", "Br1": "5 In (3 at 3.27 and 2 at 3.28 Å) and 1 Tl at 3.29 Å", "Br2": "5 In (1 at 3.27 and 4 at 3.28 Å) and 1 Tl at 3.30 Å"}, "lowest_mixture_of_other_formulas": [{"formula": "InBr", "space_group": "Cmcm", "share_of_atoms": 0.833, "formation_energy_eV_per_atom": -0.741, "structure_is_from": "the Materials Project"}, {"formula": "TlBr", "space_group": "Pm-3m", "share_of_atoms": 0.167, "formation_energy_eV_per_atom": -0.954, "structure_is_from": "the Materials Project"}], "energy_above_that_mixture_meV_per_atom": 69}, "structure": {"cell": {"a": 8.036, "b": 13.907, "c": 8.038, "beta": 109.44}, "sites": [["Tl", "2a", 0, 0, 0], ["In", "2d", 0, 0.5, 0.5], ["In", "4g", 0, 0.3328, 0], ["In", "4h", 0, 0.1655, 0.5], ["Br", "4i", 0.2528, 0, 0.7512], ["Br", "8j", 0.2482, 0.3325, 0.7482]], "relaxed_in": "r²SCAN+rVV10", "before_relaxation": {"source": "a calculated one from the Alexandria database", "space_group": "C2/m", "cell": {"a": 8.204, "b": 14.182, "c": 8.2, "beta": 109.41}, "sites": [["Tl", "2a", 0, 0, 0], ["In", "2d", 0, 0.5, 0.5], ["In", "4g", 0, 0.3331, 0], ["In", "4h", 0, 0.1658, 0.5], ["Br", "4i", 0.2523, 0, 0.7497], ["Br", "8j", 0.2485, 0.3323, 0.7486]]}}, "notes_on_the_results": {"notes": ["Through its 6 Br, Tl shares edges with 12 In, and corners with 6 In. Through their 6 Br, In1 and In3 each share edges with 2 Tl and 10 In, and corners with 2 Tl and 4 In (In–Br–In 179°). Through its 6 Br, In2 shares edges with 3 Tl and 9 In, and corners with 6 In (In–Br–In 179°).", "The relaxed crystal is itself among the listed phases, one from Alexandria.", "No moments survive from a start with parallel spins.", "The band gap is direct, at Γ. The conduction bands are as low at the zone-boundary point k = (0.5, 0.5, −0.5), to within 0.01 eV. Here k is in the reciprocal axes of the conventional cell."], "on_the_method": {"known_error": "On compounds with a large volume per atom in our tests, it missed measured formation enthalpies by 0.06 eV per atom and volumes by 1.7% on average. Its competing phases and elements may have used any of our builds. Put on one zero, their energies agreed within 0.13 meV per atom in nine of ten, but about one magnetic run in fifty ended in another state."}}, "run_times": {"relaxation_and_ground_state": ["The learned potential PET-MAD, first guess at the structure, which DFT may not use (12 atoms): 14 s on 4 vCPUs (AMD EPYC).", "Our DFT code, r²SCAN+rVV10 single point, 2 runs (12 atoms): 10 s (16 k-points) and 32 s (3×3×3 k-mesh, spin-polarised) on 4 vCPUs (Intel Xeon).", "Our DFT code, r²SCAN+rVV10 relaxation, 2 runs (12 atoms): 11 s (3×3×3 k-mesh, 5 steps) and 13 s (96 k-points, 2 steps) on 16 vCPUs (Intel Xeon).", "Our DFT code, r²SCAN+rVV10 single point with band energies, 2 runs (12 atoms, 3×3×3 k-mesh): 10 s (bands at 75 k-points) and 13 s (bands at 37 k-points) on 16 vCPUs.", "Our DFT code, r²SCAN+rVV10+SOC single point with band energies (12 atoms, 16 k-points, bands at 8 k-points): 14 s on 16 vCPUs (AMD EPYC).", "Together these used 20 vCPU-minutes."]}}